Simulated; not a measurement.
{"formula": "InGa4Sb5", "space_group": "R3m", "property": "Bader charges", "method": {"name": "r²SCAN+rVV10, with Bader's analysis of the density", "program": "our DFT code", "known_error": "In our tests on over 100 crystals, our DFT code's and VASP's mean charges of an element differed by 0.01 e in the median, and by about 0.3 e at most, in perchlorates, where our DFT code's match a calculation with all the electrons."}, "notes": ["Sites are numbered by element in the order of the structure's list, and are given only where an element's atoms differ by 0.05 e or more.", "A Bader charge is not an oxidation state: in a salt it's usually smaller, and in an alloy it also counts how the atoms share the space.", "Our own script averages the atoms' charges, and gives any maximum of the density on a bond between two like atoms of a non-metal or metalloid to those atoms.", "The values leave out spin–orbit coupling.", "The remaining notes are on the crystal's structure and ground state.", "With spin–orbit coupling a gap in r²SCAN+rVV10 is usually too narrow, so it needn't be nearer the real one than the gap without."], "caution": "The crystal's structure or ground state is in some doubt; see the notes after the results.", "values": {"mean_charges_e": {"In": 0.5, "Ga": 0.38, "Sb": -0.4}, "charges_of_unlike_sites_e": {"Sb1": -0.4, "Sb2": -0.36, "Sb3": -0.37, "Sb4": -0.49, "Sb5": -0.37}, "mean_basin_volumes_Å3": {"In": 26.0, "Ga": 21.0, "Sb": 37.3}}, "structure": {"cell": {"a": 4.373, "c": 53.734}, "sites": [["In", "3a", 0, 0, 0], ["Ga", "3a", 0, 0, 0.1988], ["Ga", "3a", 0, 0, 0.4017], ["Ga", "3a", 0, 0, 0.5973], ["Ga", "3a", 0, 0, 0.8002], ["Sb", "3a", 0, 0, 0.0523], ["Sb", "3a", 0, 0, 0.248], ["Sb", "3a", 0, 0, 0.4509], ["Sb", "3a", 0, 0, 0.6463], ["Sb", "3a", 0, 0, 0.8495]], "relaxed_in": "r²SCAN+rVV10", "starting_structure": "a calculated one from the Materials Project"}, "ground_state": {"method": "r²SCAN+rVV10", "program": "our DFT code", "energy_above_hull_meV_per_atom": 15, "magnetic_order": "none"}, "notes_on_the_results": {"notes": ["The remaining notes are on the crystal's structure and ground state.", "In r²SCAN+rVV10, a gap as narrow as this crystal's is often half the real one, or less."]}, "run_times": {"this_property": ["Our DFT code, r²SCAN+rVV10 single point with Bader charges (10 atoms, 169 k-points): 36 s on 4 vCPUs (AMD EPYC)."]}}